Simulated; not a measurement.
{"material": "amorphous Al₀.₇La₀.₃O₁.₅ on InGaAs₂", "family": "amorphous insulators on silicon, germanium and other cubic channels", "design": {"channel": "InGaAs2", "host": "Al", "guest": "La", "share": 0.3, "nitrogen": 0}, "what": "one periodic stack of amorphous Al₀.₇La₀.₃O₁.₅ and InGaAs₂(001), with two interfaces", "formula": "Al42Ga24In24La18As40O102", "method": "A stack is periodic, with two abrupt interfaces on InGaAs₂(001), and has no native oxide, interlayer, hydrogen or fixed charge. Both of the channel's faces end in Ga and In. The insulator has just enough extra anions to take the electrons of the faces' cut bonds. The channel is an unstrained, ordered cell of eight atoms, and not a random alloy. The insulator was melted and quenched between the faces by the learned potential PET-MAD, with every mass set to 25 u, under restraints that keep the channel whole, its back bonds free of anions, the anions apart and the film unpolarised. Then r²SCAN relaxed it for up to about eight steps at one k-point, with the channel's inner planes held, and lined up the two sides by the potentials at their atoms. The insulator's edges are medians over 6 cells of the glass alone, which PET-MAD quenched and r²SCAN relaxed. They are from PBE0 with 1/ε∞ of exact exchange, in one snapshot of PET-MAD's zero-point and 300 K vibrations. The channel's edges are HSE06's at r²SCAN's lattice, with the valence edge raised as spin–orbit coupling raises r²SCAN's. The code is our DFT code, but for the channel's lattice and spin–orbit shift and the glass's ε∞, which are VASP's.", "check_against_measurements": {"summary": "This method failed its check, against internal photoemission from one group on 12 channels and photoemission from seven groups on silicon. Between channels, a change in the insulator's conduction edge over the channel's valence edge was 0.68 eV off (root mean square), where 0.5 was allowed and predicting no change gives 0.70. A change of insulator was 0.69 eV off for electrons, against 0.64, and 0.87 for holes, against 0.92. Without silica, both were about twice as far off as predicting no change. Against internal photoemission, the conduction edges of insulators other than silica lay 0.5 eV too low on silicon, on average, and 0.5 eV too high on germanium. Barriers for holes were 0.7 eV too high on average, and Al₂O₃'s and HfO₂'s on silicon 0.9 to 2.3 eV too high. Nine of the alloy channels weren't compared, SiGe among them. The channel's gap, which the barrier for electrons subtracts, is unchecked, as are the density, the permittivity and the bonds.", "properties": {}}, "caveats": ["The potential feels no long-range field, and it sets where the ions near the interface end up, and so the interface's dipole. Melting eight pairs again in r²SCAN moved their mean barriers by up to 0.7 eV, and the standard errors leave that out.", "A stack has a gap if r²SCAN gives it over 0.3 eV at its one k-point. The others are averaged in, and the mean is unsound if they are the majority.", "By our own rule, a cell is partly crystallised if its cations' strongest Bragg peak is over half a perfect crystal's. Glassy ones have 0.15 to 0.4 of it, and some lie between.", "The hybrid's gaps of these glasses can miss those of real films by about 2 eV either way. Silica's is 9.9 eV against a measured 8.9 (Afanas'ev and Stesmans, 2000)."], "against_photoemission": "This very pair wasn't compared. In the check's Al₂O₃ on InGaAs₂, the insulator's conduction edge over the channel's valence edge is 0.27 eV below one group's measured value, and the barrier for holes is 1.33 eV above what follows from that group's gap of the insulator. This design may miss by another amount.", "this_stack": {"electron_barrier_ev": 3.009, "hole_barrier_ev": 2.956, "r2scan_gap_at_one_k_point_ev": 1.336}, "mean_of_all_stacks": {"electron_barrier_ev": 3.164, "hole_barrier_ev": 2.801, "percent_with_a_gap": 100.0}, "partly_crystallised": false, "strongest_bragg_peak_of_the_cations": 0.201, "mean_atom_of_the_channel_faces": {"bonds_to_insulator_anions": 2.312, "bonds_to_insulator_cations": 0.125, "bonds_along_the_face": 0.0, "share_with_under_four_bonds": 0.0}, "largest_force_left_ev_angstrom": 0.106, "quench_ps": 13.8, "structure_from_learned_potential": {"lattice_angstrom": [[11.782, 0.0, 0.0], [0.0, 11.782, 0.0], [0.0, 0.0, 32.39]], "sites_fractional": [["Ga", 0.0126, 0.9843, 0.4531], ["In", 0.2285, 0.2053, 0.4726], ["Ga", 0.0005, 0.5182, 0.4406], ["In", 0.2393, 0.6991, 0.4672], ["Ga", 0.4877, 0.0701, 0.4489], ["In", 0.7562, 0.2258, 0.458], ["Ga", 0.5295, 0.4981, 0.4495], ["In", 0.722, 0.7565, 0.4603], ["As", 0.1189, 0.3645, 0.4139], ["As", 0.3649, 0.1631, 0.402], ["As", 0.1337, 0.8581, 0.4122], ["As", 0.3912, 0.6223, 0.4134], ["As", 0.6358, 0.3659, 0.4056], ["As", 0.8978, 0.1205, 0.4096], ["As", 0.5968, 0.8947, 0.4144], ["As", 0.8773, 0.655, 0.4071], ["Ga", 0.0039, 0.253, 0.3639], ["In", 0.2502, 0.9995, 0.3647], ["Ga", 0.0081, 0.761, 0.3627], ["In", 0.2511, 0.4953, 0.3665], ["Ga", 0.5072, 0.2612, 0.3606], ["In", 0.75, 0.9997, 0.3656], ["Ga", 0.4986, 0.7552, 0.3653], ["In", 0.757, 0.5084, 0.3633], ["As", 0.1151, 0.125, 0.3183], ["As", 0.385, 0.375, 0.3183], ["As", 0.1151, 0.625, 0.3183], ["As", 0.385, 0.875, 0.3183], ["As", 0.6151, 0.125, 0.3183], ["As", 0.885, 0.375, 0.3183], ["As", 0.6151, 0.625, 0.3183], ["As", 0.885, 0.875, 0.3183], ["Ga", 0.0, 0.0, 0.2728], ["In", 0.25, 0.25, 0.2728], ["Ga", 0.0, 0.5, 0.2728], ["In", 0.25, 0.75, 0.2728], ["Ga", 0.5, 0.0, 0.2728], ["In", 0.75, 0.25, 0.2728], ["Ga", 0.5, 0.5, 0.2728], ["In", 0.75, 0.75, 0.2728], ["As", 0.1151, 0.375, 0.2273], ["As", 0.385, 0.125, 0.2273], ["As", 0.1151, 0.875, 0.2273], ["As", 0.385, 0.625, 0.2273], ["As", 0.6151, 0.375, 0.2273], ["As", 0.885, 0.125, 0.2273], ["As", 0.6151, 0.875, 0.2273], ["As", 0.885, 0.625, 0.2273], ["Ga", 0.0, 0.25, 0.1819], ["In", 0.25, 0.0, 0.1819], ["Ga", 0.0, 0.75, 0.1819], ["In", 0.25, 0.5, 0.1819], ["Ga", 0.5, 0.25, 0.1819], ["In", 0.75, 0.0, 0.1819], ["Ga", 0.5, 0.75, 0.1819], ["In", 0.75, 0.5, 0.1819], ["As", 0.1151, 0.125, 0.1364], ["As", 0.385, 0.375, 0.1364], ["As", 0.1151, 0.625, 0.1364], ["As", 0.385, 0.875, 0.1364], ["As", 0.6151, 0.125, 0.1364], ["As", 0.885, 0.375, 0.1364], ["As", 0.6151, 0.625, 0.1364], ["As", 0.885, 0.875, 0.1364], ["Ga", 0.9961, 0.0023, 0.0929], ["In", 0.2502, 0.2538, 0.0904], ["Ga", 0.9947, 0.4983, 0.0887], ["In", 0.2451, 0.7553, 0.0949], ["Ga", 0.5028, 0.0006, 0.0927], ["In", 0.7477, 0.2568, 0.0886], ["Ga", 0.5053, 0.4968, 0.0909], ["In", 0.7538, 0.7464, 0.0882], ["As", 0.1156, 0.3717, 0.0409], ["As", 0.3966, 0.1323, 0.0472], ["As", 0.1088, 0.8757, 0.0501], ["As", 0.3858, 0.6364, 0.0525], ["As", 0.6262, 0.3918, 0.0405], ["As", 0.8912, 0.1241, 0.0436], ["As", 0.6218, 0.8889, 0.0455], ["As", 0.8841, 0.6178, 0.0387], ["Ga", 0.0331, 0.2114, 0.9973], ["In", 0.2566, 0.9952, 0.0125], ["Ga", 0.0221, 0.7393, 0.0012], ["In", 0.2306, 0.5403, 0.0085], ["Ga", 0.5242, 0.2456, 0.0005], ["In", 0.741, 0.0287, 0.9948], ["Ga", 0.471, 0.7861, 0.0097], ["In", 0.7488, 0.5204, 0.9796], ["O", 0.7187, 0.852, 0.7345], ["O", 0.8499, 0.4839, 0.778], ["O", 0.1119, 0.0668, 0.4896], ["Al", 0.8119, 0.9743, 0.5187], ["O", 0.0148, 0.1534, 0.5625], ["O", 0.8127, 0.3917, 0.9443], ["O", 0.8004, 0.5748, 0.5409], ["Al", 0.0017, 0.678, 0.6198], ["O", 0.1781, 0.4501, 0.6874], ["La", 0.6501, 0.3167, 0.9108], ["O", 0.7147, 0.0181, 0.656], ["O", 0.126, 0.6761, 0.6511], ["O", 0.6991, 0.609, 0.7231], ["La", 0.387, 0.0929, 0.7429], ["Al", 0.3389, 0.755, 0.725], ["Al", 0.585, 0.0651, 0.8264], ["O", 0.1254, 0.8321, 0.8097], ["O", 0.6273, 0.7441, 0.8818], ["Al", 0.2723, 0.7007, 0.6342], ["O", 0.4979, 0.2534, 0.726], ["O", 0.311, 0.5637, 0.621], ["Al", 0.9354, 0.1545, 0.9091], ["La", 0.5052, 0.7866, 0.8296], ["Al", 0.2291, 0.4446, 0.637], ["La", 0.9877, 0.3748, 0.7182], ["La", 0.3611, 0.4495, 0.554], ["O", 0.3483, 0.3497, 0.632], ["La", 0.7901, 0.2907, 0.8108], ["Al", 0.5606, 0.6305, 0.6997], ["O", 0.6057, 0.4381, 0.7691], ["O", 0.9715, 0.0324, 0.6442], ["O", 0.3737, 0.886, 0.9807], ["O", 0.0722, 0.8015, 0.7187], ["O", 0.8261, 0.0607, 0.7407], ["Al", 0.108, 0.6647, 0.7054], ["O", 0.5894, 0.977, 0.588], ["O", 0.586, 0.1682, 0.4775], ["La", 0.3627, 0.1502, 0.612], ["La", 0.5464, 0.8996, 0.6692], ["Al", 0.6406, 0.3038, 0.5954], ["O", 0.669, 0.1459, 0.7908], ["O", 0.0324, 0.18, 0.7062], ["Al", 0.9502, 0.9335, 0.6049], ["Al", 0.8719, 0.2042, 0.555], ["O", 0.1261, 0.4198, 0.7675], ["O", 0.9988, 0.583, 0.7248], ["La", 0.2698, 0.9794, 0.839], ["O", 0.3633, 0.0665, 0.4853], ["Al", 0.7583, 0.4926, 0.4983], ["Al", 0.9695, 0.1178, 0.7505], ["O", 0.949, 0.301, 0.6462], ["La", 0.3069, 0.7639, 0.9203], ["O", 0.4611, 0.5668, 0.8253], ["Al", 0.5959, 0.5205, 0.8159], ["O", 0.2891, 0.1072, 0.906], ["Al", 0.1544, 0.8079, 0.5587], ["O", 0.0392, 0.9908, 0.7539], ["O", 0.675, 0.4353, 0.8501], ["O", 0.5409, 0.7355, 0.5683], ["Al", 0.0362, 0.8117, 0.9081], ["O", 0.9912, 0.2587, 0.9456], ["O", 0.6925, 0.8798, 0.5149], ["Al", 0.0298, 0.1703, 0.6521], ["La", 0.9022, 0.8989, 0.7029], ["O", 0.3917, 0.5887, 0.903], ["La", 0.1705, 0.3001, 0.819], ["O", 0.8943, 0.459, 0.4781], ["Al", 0.7349, 0.4744, 0.7426], ["O", 0.9018, 0.836, 0.8845], ["La", 0.2749, 0.3146, 0.9274], ["Al", 0.7169, 0.0428, 0.6033], ["Al", 0.563, 0.292, 0.5081], ["O", 0.4363, 0.8776, 0.5281], ["O", 0.5285, 0.4752, 0.5985], ["O", 0.9087, 0.9126, 0.4861], ["O", 0.1506, 0.6742, 0.9784], ["O", 0.9273, 0.5484, 0.6176], ["O", 0.2108, 0.2801, 0.5334], ["O", 0.6542, 0.5817, 0.4736], ["O", 0.4258, 0.9011, 0.8889], ["O", 0.7611, 0.6606, 0.9408], ["O", 0.9636, 0.8258, 0.9576], ["Al", 0.9363, 0.3802, 0.9109], ["O", 0.3413, 0.6307, 0.5229], ["Al", 0.1069, 0.2812, 0.5759], ["O", 0.9376, 0.3426, 0.5647], ["O", 0.446, 0.024, 0.8106], ["O", 0.3503, 0.4703, 0.969], ["O", 0.027, 0.6139, 0.8208], ["O", 0.6303, 0.1491, 0.9735], ["O", 0.8611, 0.0455, 0.9354], ["Al", 0.0688, 0.5402, 0.8689], ["O", 0.3537, 0.422, 0.7576], ["O", 0.7417, 0.4093, 0.6088], ["O", 0.0599, 0.1088, 0.8859], ["Al", 0.1116, 0.0522, 0.5444], ["O", 0.8666, 0.725, 0.7778], ["O", 0.7764, 0.3504, 0.7185], ["O", 0.2826, 0.7802, 0.5874], ["O", 0.6002, 0.7042, 0.6557], ["O", 0.303, 0.764, 0.8462], ["O", 0.6534, 0.934, 0.8114], ["O", 0.5282, 0.268, 0.5598], ["O", 0.4815, 0.716, 0.7347], ["O", 0.2433, 0.1372, 0.7949], ["O", 0.4079, 0.0495, 0.6657], ["La", 0.6703, 0.1877, 0.6987], ["O", 0.9252, 0.5207, 0.888], ["Al", 0.4651, 0.5493, 0.9475], ["O", 0.704, 0.8869, 0.948], ["O", 0.5667, 0.2778, 0.6422], ["La", 0.0005, 0.5288, 0.5376], ["Al", 0.4841, 0.4062, 0.6443], ["Al", 0.6944, 0.9895, 0.762], ["Al", 0.3168, 0.9609, 0.5178], ["Al", 0.7286, 0.7211, 0.7605], ["O", 0.8637, 0.2625, 0.8803], ["O", 0.3334, 0.3699, 0.8659], ["Al", 0.1338, 0.8791, 0.7591], ["O", 0.4712, 0.4038, 0.4924], ["O", 0.7482, 0.1883, 0.5894], ["O", 0.5095, 0.4842, 0.6916], ["O", 0.2558, 0.037, 0.5591], ["O", 0.9653, 0.2356, 0.7837], ["Al", 0.6442, 0.7488, 0.9348], ["O", 0.1005, 0.5918, 0.4791], ["O", 0.0893, 0.3953, 0.8886], ["Al", 0.1552, 0.0565, 0.922], ["O", 0.3444, 0.7753, 0.6716], ["O", 0.2127, 0.5543, 0.843], ["La", 0.4814, 0.0512, 0.9268], ["Al", 0.485, 0.3951, 0.7383], ["O", 0.5912, 0.1315, 0.8752], ["O", 0.0633, 0.6963, 0.5703], ["O", 0.8173, 0.1268, 0.5124], ["O", 0.1539, 0.2017, 0.6218], ["O", 0.9258, 0.8033, 0.6311], ["Al", 0.8463, 0.897, 0.9298], ["O", 0.5758, 0.0223, 0.7281], ["O", 0.2385, 0.6372, 0.7327], ["Al", 0.9472, 0.6024, 0.7756], ["O", 0.6617, 0.6555, 0.8041], ["Al", 0.3964, 0.743, 0.5515], ["O", 0.0635, 0.9247, 0.5692], ["Al", 0.3528, 0.5179, 0.8567], ["Al", 0.2338, 0.4821, 0.7376], ["La", 0.6788, 0.6052, 0.5983], ["O", 0.1458, 0.1052, 0.9749], ["Al", 0.5762, 0.8745, 0.5493], ["O", 0.2861, 0.8806, 0.7501], ["Al", 0.8885, 0.4019, 0.6137], ["O", 0.1522, 0.9076, 0.9129], ["O", 0.1454, 0.4235, 0.5916], ["La", 0.8072, 0.6629, 0.8622], ["O", 0.5904, 0.4752, 0.947], ["O", 0.4547, 0.2562, 0.9488], ["Al", 0.1659, 0.7034, 0.8336], ["O", 0.7037, 0.3518, 0.5069], ["O", 0.8309, 0.9756, 0.5748], ["O", 0.2194, 0.8421, 0.5111], ["O", 0.1049, 0.6914, 0.8883], ["O", 0.5162, 0.6992, 0.9619]]}, "structure_after_r2scan": {"lattice_angstrom": [[11.782, 0.0, 0.0], [0.0, 11.782, 0.0], [0.0, 0.0, 32.39]], "sites_fractional": [["Ga", 0.0082, 0.9682, 0.4521], ["In", 0.2281, 0.1832, 0.4731], ["Ga", 0.996, 0.5052, 0.4389], ["In", 0.236, 0.679, 0.4673], ["Ga", 0.4849, 0.0531, 0.4471], ["In", 0.755, 0.2108, 0.4579], ["Ga", 0.5271, 0.4858, 0.4493], ["In", 0.7255, 0.7439, 0.4599], ["As", 0.1185, 0.354, 0.4142], ["As", 0.3615, 0.1565, 0.4022], ["As", 0.1332, 0.8461, 0.4117], ["As", 0.3914, 0.6147, 0.4133], ["As", 0.6347, 0.3557, 0.4053], ["As", 0.8993, 0.1131, 0.4093], ["As", 0.5974, 0.8834, 0.4143], ["As", 0.875, 0.6469, 0.4066], ["Ga", 0.0023, 0.25, 0.3639], ["In", 0.2457, 0.9941, 0.3653], ["Ga", 0.0049, 0.7566, 0.3626], ["In", 0.2478, 0.4903, 0.3672], ["Ga", 0.5038, 0.257, 0.3606], ["In", 0.7471, 0.996, 0.3661], ["Ga", 0.4961, 0.7507, 0.3653], ["In", 0.752, 0.5025, 0.3635], ["As", 0.1151, 0.125, 0.3183], ["As", 0.385, 0.375, 0.3183], ["As", 0.1151, 0.625, 0.3183], ["As", 0.385, 0.875, 0.3183], ["As", 0.6151, 0.125, 0.3183], ["As", 0.885, 0.375, 0.3183], ["As", 0.6151, 0.625, 0.3183], ["As", 0.885, 0.875, 0.3183], ["Ga", 0.0, 0.0, 0.2728], ["In", 0.25, 0.25, 0.2728], ["Ga", 0.0, 0.5, 0.2728], ["In", 0.25, 0.75, 0.2728], ["Ga", 0.5, 0.0, 0.2728], ["In", 0.75, 0.25, 0.2728], ["Ga", 0.5, 0.5, 0.2728], ["In", 0.75, 0.75, 0.2728], ["As", 0.1151, 0.375, 0.2273], ["As", 0.385, 0.125, 0.2273], ["As", 0.1151, 0.875, 0.2273], ["As", 0.385, 0.625, 0.2273], ["As", 0.6151, 0.375, 0.2273], ["As", 0.885, 0.125, 0.2273], ["As", 0.6151, 0.875, 0.2273], ["As", 0.885, 0.625, 0.2273], ["Ga", 0.0, 0.25, 0.1819], ["In", 0.25, 0.0, 0.1819], ["Ga", 0.0, 0.75, 0.1819], ["In", 0.25, 0.5, 0.1819], ["Ga", 0.5, 0.25, 0.1819], ["In", 0.75, 0.0, 0.1819], ["Ga", 0.5, 0.75, 0.1819], ["In", 0.75, 0.5, 0.1819], ["As", 0.1151, 0.125, 0.1364], ["As", 0.385, 0.375, 0.1364], ["As", 0.1151, 0.625, 0.1364], ["As", 0.385, 0.875, 0.1364], ["As", 0.6151, 0.125, 0.1364], ["As", 0.885, 0.375, 0.1364], ["As", 0.6151, 0.625, 0.1364], ["As", 0.885, 0.875, 0.1364], ["Ga", 0.9962, 0.0016, 0.0926], ["In", 0.249, 0.2545, 0.0901], ["Ga", 0.9939, 0.4984, 0.0886], ["In", 0.2455, 0.7546, 0.0947], ["Ga", 0.5028, 0.9993, 0.0925], ["In", 0.7484, 0.2558, 0.0883], ["Ga", 0.5059, 0.4955, 0.0909], ["In", 0.7545, 0.7454, 0.0881], ["As", 0.1108, 0.3679, 0.0402], ["As", 0.394, 0.1292, 0.0474], ["As", 0.107, 0.873, 0.0497], ["As", 0.385, 0.6327, 0.0521], ["As", 0.6228, 0.3875, 0.04], ["As", 0.8882, 0.1196, 0.0435], ["As", 0.6196, 0.885, 0.045], ["As", 0.8819, 0.6143, 0.0385], ["Ga", 0.0308, 0.2038, 0.997], ["In", 0.2558, 0.991, 0.0122], ["Ga", 0.0214, 0.7353, 0.0013], ["In", 0.2292, 0.5356, 0.0086], ["Ga", 0.5211, 0.2386, 0.0002], ["In", 0.7383, 0.0238, 0.994], ["Ga", 0.469, 0.7814, 0.0089], ["In", 0.7453, 0.5111, 0.9794], ["O", 0.7067, 0.8325, 0.7334], ["O", 0.846, 0.4676, 0.777], ["O", 0.1077, 0.0469, 0.489], ["Al", 0.8082, 0.9537, 0.5181], ["O", 0.0115, 0.1305, 0.5616], ["O", 0.8099, 0.3817, 0.9446], ["O", 0.7999, 0.5568, 0.539], ["Al", 0.9984, 0.6541, 0.6193], ["O", 0.1775, 0.4246, 0.6871], ["La", 0.6471, 0.3054, 0.9111], ["O", 0.7073, 0.9977, 0.655], ["O", 0.1236, 0.6518, 0.6502], ["O", 0.6936, 0.5878, 0.722], ["La", 0.3832, 0.0742, 0.743], ["Al", 0.3361, 0.7336, 0.7239], ["Al", 0.5824, 0.0485, 0.8263], ["O", 0.1218, 0.819, 0.8089], ["O", 0.6259, 0.7306, 0.882], ["Al", 0.2695, 0.6769, 0.6333], ["O", 0.493, 0.2344, 0.7249], ["O", 0.3076, 0.5399, 0.6197], ["Al", 0.9315, 0.1446, 0.9096], ["La", 0.501, 0.7707, 0.8308], ["Al", 0.2258, 0.4212, 0.6364], ["La", 0.9831, 0.3527, 0.7181], ["La", 0.3576, 0.4261, 0.5536], ["O", 0.3447, 0.3263, 0.631], ["La", 0.7857, 0.2717, 0.8108], ["Al", 0.556, 0.6079, 0.6983], ["O", 0.6014, 0.4198, 0.7688], ["O", 0.9676, 0.0095, 0.6439], ["O", 0.3718, 0.8815, 0.9801], ["O", 0.0733, 0.78, 0.7179], ["O", 0.8222, 0.0369, 0.7399], ["Al", 0.1072, 0.6433, 0.7045], ["O", 0.5856, 0.953, 0.5862], ["O", 0.5829, 0.1534, 0.4747], ["La", 0.3562, 0.1252, 0.6128], ["La", 0.5452, 0.8768, 0.6708], ["Al", 0.636, 0.2815, 0.594], ["O", 0.6659, 0.1264, 0.7898], ["O", 0.0287, 0.1594, 0.7058], ["Al", 0.9459, 0.91, 0.6052], ["Al", 0.8687, 0.1807, 0.5548], ["O", 0.1223, 0.4009, 0.7676], ["O", 0.9984, 0.5606, 0.7234], ["La", 0.2649, 0.9659, 0.8394], ["O", 0.36, 0.0417, 0.4832], ["Al", 0.756, 0.4761, 0.4964], ["Al", 0.9649, 0.0963, 0.7497], ["O", 0.9447, 0.2774, 0.6452], ["La", 0.3029, 0.7536, 0.9211], ["O", 0.4572, 0.5522, 0.8233], ["Al", 0.5927, 0.5047, 0.8151], ["O", 0.2845, 0.0972, 0.9052], ["Al", 0.1502, 0.785, 0.5583], ["O", 0.0354, 0.9697, 0.7522], ["O", 0.6704, 0.4201, 0.8497], ["O", 0.538, 0.7104, 0.5661], ["Al", 0.032, 0.8026, 0.9078], ["O", 0.9885, 0.2498, 0.9453], ["O", 0.6896, 0.8574, 0.5139], ["Al", 0.0252, 0.1471, 0.6518], ["La", 0.8979, 0.8708, 0.705], ["O", 0.3939, 0.5834, 0.9009], ["La", 0.17, 0.2852, 0.8192], ["O", 0.8901, 0.4411, 0.4753], ["Al", 0.7308, 0.4544, 0.742], ["O", 0.8973, 0.8275, 0.8845], ["La", 0.2695, 0.3068, 0.9278], ["Al", 0.7114, 0.0198, 0.6023], ["Al", 0.5595, 0.2756, 0.5063], ["O", 0.4322, 0.8524, 0.5264], ["O", 0.5251, 0.4508, 0.598], ["O", 0.9001, 0.8931, 0.4828], ["O", 0.1485, 0.6687, 0.9779], ["O", 0.9239, 0.5248, 0.6167], ["O", 0.2079, 0.2576, 0.5328], ["O", 0.6536, 0.568, 0.472], ["O", 0.4242, 0.8881, 0.8896], ["O", 0.7583, 0.6513, 0.9409], ["O", 0.9606, 0.8189, 0.9574], ["Al", 0.9324, 0.3697, 0.911], ["O", 0.3365, 0.6072, 0.5217], ["Al", 0.1036, 0.2572, 0.5756], ["O", 0.9337, 0.3196, 0.5636], ["O", 0.4426, 0.0078, 0.8108], ["O", 0.3441, 0.4676, 0.9669], ["O", 0.0196, 0.6017, 0.8199], ["O", 0.6273, 0.1439, 0.9727], ["O", 0.8565, 0.0367, 0.9362], ["Al", 0.0642, 0.5278, 0.8679], ["O", 0.3492, 0.3999, 0.7584], ["O", 0.7383, 0.3859, 0.6071], ["O", 0.0541, 0.0974, 0.8859], ["Al", 0.1074, 0.0284, 0.5438], ["O", 0.8662, 0.7107, 0.7692], ["O", 0.7715, 0.3306, 0.7176], ["O", 0.279, 0.7559, 0.5862], ["O", 0.5967, 0.6804, 0.6541], ["O", 0.2979, 0.7537, 0.8466], ["O", 0.6493, 0.9165, 0.8114], ["O", 0.5247, 0.2483, 0.5576], ["O", 0.4795, 0.6967, 0.7324], ["O", 0.238, 0.1209, 0.7942], ["O", 0.4034, 0.0262, 0.6659], ["La", 0.6656, 0.1665, 0.6982], ["O", 0.9226, 0.5102, 0.8887], ["Al", 0.4629, 0.5421, 0.9462], ["O", 0.6995, 0.8769, 0.9478], ["O", 0.5628, 0.2547, 0.6408], ["La", 0.9974, 0.5063, 0.5365], ["Al", 0.4801, 0.3823, 0.6438], ["Al", 0.6896, 0.9708, 0.7619], ["Al", 0.3137, 0.9376, 0.5165], ["Al", 0.723, 0.7013, 0.7587], ["O", 0.8591, 0.2517, 0.8806], ["O", 0.3305, 0.3604, 0.8662], ["Al", 0.1327, 0.8605, 0.7578], ["O", 0.4681, 0.3885, 0.491], ["O", 0.7431, 0.1649, 0.588], ["O", 0.5035, 0.4619, 0.691], ["O", 0.2523, 0.0144, 0.5574], ["O", 0.9579, 0.2154, 0.7825], ["Al", 0.641, 0.7393, 0.935], ["O", 0.0952, 0.5761, 0.4779], ["O", 0.0848, 0.3829, 0.8874], ["Al", 0.151, 0.0472, 0.9217], ["O", 0.3407, 0.7529, 0.6703], ["O", 0.2082, 0.5441, 0.843], ["La", 0.4772, 0.0412, 0.9263], ["Al", 0.4806, 0.3751, 0.7386], ["O", 0.5891, 0.118, 0.8745], ["O", 0.0596, 0.6727, 0.5696], ["O", 0.8148, 0.1057, 0.5115], ["O", 0.1494, 0.1776, 0.6213], ["O", 0.9223, 0.7792, 0.631], ["Al", 0.8419, 0.8878, 0.9301], ["O", 0.5708, 0.0036, 0.7283], ["O", 0.2376, 0.6143, 0.7313], ["Al", 0.9441, 0.5858, 0.7736], ["O", 0.6622, 0.6385, 0.8037], ["Al", 0.3931, 0.7184, 0.5505], ["O", 0.0588, 0.9015, 0.5687], ["Al", 0.3491, 0.5079, 0.856], ["Al", 0.2309, 0.4598, 0.7372], ["La", 0.6763, 0.5816, 0.5975], ["O", 0.1435, 0.0988, 0.9742], ["Al", 0.5719, 0.8503, 0.5479], ["O", 0.2845, 0.8595, 0.7488], ["Al", 0.8849, 0.3785, 0.6127], ["O", 0.1492, 0.898, 0.9125], ["O", 0.1425, 0.3991, 0.5909], ["La", 0.8036, 0.65, 0.8635], ["O", 0.5867, 0.4665, 0.9465], ["O", 0.4501, 0.2485, 0.9488], ["Al", 0.161, 0.6925, 0.8338], ["O", 0.6998, 0.3359, 0.5051], ["O", 0.8271, 0.9524, 0.5741], ["O", 0.2138, 0.8204, 0.5104], ["O", 0.0987, 0.6816, 0.8877], ["O", 0.5121, 0.6911, 0.9615]]}, "definitions": "The barrier for holes is the channel's valence edge less the insulator's, and that for electrons is the insulator's conduction edge less the channel's. By our own rule, the glass's valence edge passes over one filled level for every 20 anions, which in oxides usually puts it 0.2 to 0.7 eV under the highest, and with nitrogen can put it further. Its conduction edge passes over up to as many empty levels that are spread over fewer than ten atoms.", "run_times": ["r²SCAN and HSE06 on the channel's crystal in our DFT code (8 atoms): 279 s on 16 vCPUs (AMD EPYC).", "melt, quench and vibrations of the glass with PET-MAD, 6 runs (110 atoms): 1,191 to 2,491 s each on 4 vCPUs (AMD EPYC, Intel Xeon).", "r²SCAN relaxation of the glass in our DFT code, 6 runs (110 atoms): 117 to 290 s each on 16 vCPUs (AMD EPYC).", "levels of the glass in our DFT code, once with HSE06 and twice with dielectric-dependent PBE0, 6 runs (110 atoms): 220 to 383 s each on 16 vCPUs (AMD EPYC, Intel Xeon).", "melt and quench of the insulator on the channel with PET-MAD, 10 runs (250 atoms): 653 to 1,737 s each on 16 vCPUs (AMD EPYC, Intel Xeon).", "r²SCAN relaxation of the stack in our DFT code, 10 runs (250 atoms): 226 to 835 s each on 16 vCPUs (AMD EPYC, Intel Xeon)."]}